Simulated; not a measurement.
{"material": "P4₂/mnm MgF₂(100) on Im-3m Ta(100)", "what": "A dielectric film's permittivity, and the inverse capacitance of its ideal interface, calculated in r²SCAN+rVV10", "check_against_measurements": "The interface capacitance from this method failed its check against measurements, so it is only an ideal, abrupt interface's and shouldn't be taken for a real device's. On six measured capacitors it did worse than guessing, being about 60 m²/F too low for two of amorphous Al₂O₃, for which sapphire stood in, and from 7 too low to 9 too high for the others. The permittivities were far better than guessing, but also missed the bars that were set beforehand: the static one through a few crystals with soft modes, and the electronic one narrowly.", "cell": {"method": "Both lattices are from r²SCAN+rVV10 in VASP, and the electrode is strained to fit the film. This is the pair's smallest fit, whose faces needn't be those that would grow. The learned potential PET-MAD, with D3's dispersion, relaxed 32 placings and chose the endings and how the two lie. r²SCAN+rVV10 in our DFT code then relaxed the stack to 0.01 eV/Å, within any symmetry that it nearly had, and with the electrode's last 3 Å held where that potential left it. The DFT runs have no spin. It wasn't searched for unstable modes, and nothing tests whether the two would react.", "film": {"bulk_lattice_lengths_A": [4.586, 4.586, 3.027], "atoms": 90, "thickness_between_outer_atoms_A": 22.7, "plane_at_the_interface_before_relaxing": "3 F"}, "electrode": {"bulk_lattice_lengths_A": [3.294, 3.294, 3.294], "atoms": 24, "thickness_between_outer_atoms_A": 8.3, "plane_at_the_interface_before_relaxing": "4 Ta", "strain_in_the_plane": "−1.6% and −2.5%"}, "shortest_distance_across": "2.28 Å, from the electrode's Ta to the film's F"}, "definitions": "The permittivity is along the film's normal. For a film of thickness t, 1/C per area is t/(ε ε₀) plus this one interface's inverse capacitance, and a capacitor's other interface adds its own. t counts from where the film would begin if all its atoms had the density of its middle, and each Å by which that plane is moved into the film adds 11.29/ε m²/F. A negative value only means that the film acts thinner than t. The added oxide thickness is the same quantity in Å of SiO₂. The electrode's imperfect screening is included. A small part of that, the Fermi level's rise within its bands, was worked out from its levels outside the program. Here t counts from 1.59 Å above the electrode's highest atom. Our DFT code's own output counts t from the input's dielectric_boundary, midway between the two sides, and lacks that small part, so it prints another value.", "with_relaxed_ions": {"method": "r²SCAN+rVV10, on 6×3 k-points with 0.15 eV of Gaussian smearing. A charged sheet over the film draws in 3×10¹² electrons per cm², and the values come from a straight line through the potential's change in the film. The ions relax in its field, at 0 K, with the film free along its normal and in shear but clamped in its plane. Constant forces cancel those that the first relaxation left.", "program": "Our DFT code (PAW, 500 eV)", "known_error": "The permittivity was a median of 4% from measurements at room temperature, on 39 crystals, but four of the five measured above 30 came out 18 to 110% too high. The inverse capacitance failed its check, and in trials on about 40 stacks a thicker film, a tighter relaxation or an electrode's finer k-mesh moved it by up to 0.8 m²/F, but for one that then fell into another structure.", "errors_from_the_lines_bend_and_any_leak_alone": {"permittivity": 0.03, "inverse_capacitance_m2_per_F": 0.2}, "static_permittivity": 5.35, "inverse_interface_capacitance_m2_per_F": -2.8, "added_oxide_thickness_A": -1.0}, "with_frozen_ions": {"method": "r²SCAN+rVV10, on 6×3 k-points with 0.15 eV of Gaussian smearing. A charged sheet over the film draws in 3×10¹² electrons per cm², and the values come from a straight line through the potential's change in the film. The ions are frozen.", "program": "Our DFT code (PAW, 500 eV)", "known_error": "The permittivity was 5% too high on average, against 36 measured crystals. This inverse capacitance wasn't compared with measurements. A k-mesh twice as fine moved it by up to 0.3 m²/F on ten electrodes. VASP repeated it within 0.5 on five of the six stacks that had a value in both codes.", "errors_from_the_lines_bend_and_any_leak_alone": {"permittivity": 0.002, "inverse_capacitance_m2_per_F": 0.07}, "electronic_permittivity": 1.96, "inverse_interface_capacitance_m2_per_F": -1.7, "added_oxide_thickness_A": -0.6}, "bulk_crystal": {"method": "The dielectric response of the film's bulk crystal in r²SCAN+rVV10, along the film's normal, at 0 K and in a fixed cell", "program": "our DFT code", "known_error": "Against measurements, the electronic value was 5% too high on average (41 crystals). The static one was a median of 5% off (43), but up to 60% too high where a mode is soft, and over three times too high in rutile.", "pressure_at_this_lattice_GPa": 1.2, "static_permittivity": 5.29, "electronic_permittivity": 1.96}, "structure": {"about": "As relaxed above. The first 90 atoms are the film's.", "cell_in_the_plane_A": [[0.0, 4.586], [-9.08, 0.0]], "symbols": "F Mg F F Mg F F Mg F F Mg F F Mg F F Mg F F Mg F F Mg F F Mg F F Mg F F Mg F F Mg F F Mg F F Mg F F Mg F F Mg F F Mg F F Mg F F Mg F F Mg F F Mg F F Mg F F Mg F F Mg F F Mg F F Mg F F Mg F F Mg F F Mg F F Mg F Ta Ta Ta Ta Ta Ta Ta Ta Ta Ta Ta Ta Ta Ta Ta Ta Ta Ta Ta Ta Ta Ta Ta Ta", "positions_A": "-6.05 1.55 38.82; -4.54 2.18 37.87; -6.05 3.26 37.04; -4.54 0.91 36.40; -6.05 -0.05 35.55; -4.54 3.59 34.67; -6.05 1.30 34.11; -4.54 2.24 33.23; -6.05 3.16 32.34; -4.54 0.87 31.81; -6.05 -0.05 30.92; -4.54 3.61 30.02; -6.05 1.32 29.50; -4.54 2.24 28.61; -6.05 3.16 27.71; -4.54 0.86 27.19; -6.05 -0.05 26.29; -4.54 3.61 25.39; -6.05 1.32 24.88; -4.54 2.24 23.98; -6.05 3.16 23.08; -4.54 0.87 22.57; -6.05 -0.05 21.67; -4.55 3.61 20.77; -6.05 1.32 20.24; -4.55 2.25 19.35; -6.05 3.19 18.41; -4.51 0.89 17.92; -6.05 0.04 16.98; -4.51 3.72 16.08; -3.02 1.55 38.82; -1.51 2.18 37.87; -3.02 3.26 37.04; -1.51 0.91 36.40; -3.02 -0.05 35.55; -1.51 3.59 34.67; -3.02 1.30 34.11; -1.51 2.24 33.23; -3.02 3.16 32.34; -1.51 0.87 31.81; -3.02 -0.05 30.92; -1.51 3.61 30.02; -3.02 1.32 29.50; -1.51 2.24 28.61; -3.02 3.16 27.71; -1.51 0.86 27.19; -3.02 -0.05 26.29; -1.51 3.61 25.39; -3.02 1.32 24.88; -1.51 2.24 23.98; -3.03 3.16 23.08; -1.51 0.86 22.57; -3.03 -0.06 21.67; -1.51 3.61 20.78; -3.03 1.31 20.26; -1.51 2.23 19.38; -3.03 3.17 18.51; -1.51 0.84 17.96; -2.98 4.48 17.07; -1.51 3.29 16.29; 0.00 1.55 38.82; -7.56 2.18 37.87; 0.00 3.26 37.04; -7.56 0.91 36.40; 0.00 -0.05 35.55; -7.56 3.59 34.67; -9.08 1.30 34.11; -7.56 2.24 33.23; 0.00 3.16 32.34; -7.56 0.87 31.81; 0.00 -0.05 30.92; -7.56 3.61 30.02; 0.00 1.32 29.50; -7.56 2.24 28.61; 0.00 3.16 27.71; -7.56 0.86 27.19; 0.00 -0.05 26.29; -7.56 3.61 25.39; 0.00 1.32 24.88; -7.56 2.24 23.98; 0.00 3.16 23.08; -7.56 0.87 22.57; 0.01 -0.06 21.67; -7.55 3.61 20.77; -9.07 1.31 20.26; -7.55 2.25 19.35; -9.07 3.17 18.51; -7.59 0.89 17.92; -0.04 4.48 17.07; -7.59 3.72 16.08; -6.05 0.06 6.00; -6.05 2.35 7.50; -6.05 0.05 9.16; -6.05 2.36 10.90; -6.05 0.07 12.52; -6.05 2.29 14.09; -1.51 0.06 6.00; -1.51 2.35 7.50; -1.51 0.05 9.17; -1.51 2.34 10.94; -1.51 4.60 12.63; -1.51 2.18 14.30; -8.32 2.35 6.00; -8.32 0.06 7.50; -8.33 2.35 9.17; -8.34 0.07 10.92; -8.35 2.37 12.57; -8.24 0.14 14.13; -3.78 2.35 6.00; -3.78 0.06 7.50; -3.77 2.35 9.17; -3.76 0.07 10.92; -3.75 2.37 12.57; -3.86 0.14 14.13"}, "run_times": ["structure search with the learned potential PET-MAD and D3 (114 atoms): 175 s on 16 vCPUs (AMD EPYC).", "r²SCAN+rVV10 relaxation of the stack in our DFT code (114 atoms): 241 s on 16 vCPUs (AMD EPYC).", "r²SCAN+rVV10 gating of the stack with frozen ions in our DFT code (114 atoms): 466 s on 16 vCPUs (AMD EPYC).", "r²SCAN+rVV10 gating of the stack with relaxed ions in our DFT code (114 atoms): 886 s on 32 vCPUs (AMD EPYC).", "r²SCAN+rVV10 dielectric response of the bulk crystal in our DFT code (6 atoms): 23 s on 16 vCPUs (AMD EPYC)."]}